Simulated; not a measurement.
{"formula": "C14H9BrOS", "space_group": "P2_1", "property": "electric field gradients and quadrupole couplings", "method": {"name": "r²SCAN+rVV10", "program": "dft", "known_error": "In our tests on 74 crystals, 83 quadrupole couplings of various elements lay typically 10% from the measured ones, and within 25% four times in five, though small ones can be far off."}, "notes": ["The gradients are for atoms at rest. Vzz is the tensor's principal value of largest size. A coupling is the size of eQVzz/h, for the isotope's tabulated quadrupole moment Q (Stone, IAEA, INDC(NDS)-0833, 2021). A site's number counts its element's sites in the structure's order.", "Our tests had no ²H. Where water or a CH₃, NH₃ or NH₄ group turns, a measured coupling is an average, and can be far smaller.", "The remaining notes are on the crystal's structure and ground state.", "In a crystal of molecules, the gap in r²SCAN+rVV10 was typically 35 to 45% narrower than by G₀W₀ in our tests."], "caution": "Some of these results are doubtful; see the notes after them.", "structure": {"cell": {"a": 5.933, "b": 4.92, "c": 18.597, "beta": 91.83}, "sites": [["C", "2a", 0.0137, 0, 0.3177], ["C", "2a", 0.0303, 0.8043, 0.583], ["C", "2a", 0.0609, 0.2752, 0.8067], ["C", "2a", 0.0996, 0.1159, 0.381], ["C", "2a", 0.1518, 0.7792, 0.9462], ["C", "2a", 0.1538, 0.6099, 0.8867], ["C", "2a", 0.2006, 0.568, 0.7098], ["C", "2a", 0.2419, 0.8731, 0.6114], ["C", "2a", 0.2704, 0.4217, 0.7781], ["C", "2a", 0.3298, 0.758, 0.6744], ["C", "2a", 0.33, 0.6117, 0.839], ["C", "2a", 0.3336, 0.9567, 0.9562], ["C", "2a", 0.4892, 0.4626, 0.0912], ["C", "2a", 0.4895, 0.2868, 0.1501], ["H", "2a", 0.0352, 0.3981, 0.466], ["H", "2a", 0.0148, 0.775, 0.9833], ["H", "2a", 0.0946, 0.0694, 0.8257], ["H", "2a", 0.2661, 0.0641, 0.4023], ["H", "2a", 0.3388, 0.0908, 1.0025], ["H", "2a", 0.3499, 0.285, 0.1864], ["H", "2a", 0.3504, 0.6027, 0.0819], ["H", "2a", 0.4047, 0.2761, 0.7679], ["H", "2a", 0.4962, 0.8143, 0.6951], ["O", "2a", 0.0137, 0.9305, 0.1319], ["S", "2a", 0.1523, 0.7585, 0.2653], ["Br", "2a", 0.4147, 0.136, 0.5623]], "relaxed_in": "r²SCAN+rVV10", "starting_structure": "a measured one from the Crystallography Open Database"}, "values": {"sites": {"C1": {"Vzz_1e21_V_per_m2": -2.58, "asymmetry": 0.14}, "C2": {"Vzz_1e21_V_per_m2": 2.56, "asymmetry": 0.19}, "C3": {"Vzz_1e21_V_per_m2": -3.61, "asymmetry": 0.89}, "C4": {"Vzz_1e21_V_per_m2": 2.43, "asymmetry": 0.18}, "C5": {"Vzz_1e21_V_per_m2": 1.97, "asymmetry": 0.28}, "C6": {"Vzz_1e21_V_per_m2": -3.71, "asymmetry": 0.21}, "C7": {"Vzz_1e21_V_per_m2": 2.1, "asymmetry": 0.46}, "C8": {"Vzz_1e21_V_per_m2": -3.28, "asymmetry": 0.8}, "C9": {"Vzz_1e21_V_per_m2": -1.11, "asymmetry": 0.84}, "C10": {"Vzz_1e21_V_per_m2": 2.24, "asymmetry": 0.15}, "C11": {"Vzz_1e21_V_per_m2": 1.64, "asymmetry": 0.98}, "C12": {"Vzz_1e21_V_per_m2": 3.06, "asymmetry": 0.1}, "C13": {"Vzz_1e21_V_per_m2": 2.48, "asymmetry": 0.06}, "C14": {"Vzz_1e21_V_per_m2": 2.74, "asymmetry": 0.15}, "H1": {"Vzz_1e21_V_per_m2": 2.85, "asymmetry": 0.07, "isotope": "2H", "quadrupole_coupling_size_MHz": 0.197, "highest_NQR_line_MHz": 0.151}, "H2": {"Vzz_1e21_V_per_m2": 2.9, "asymmetry": 0.07, "isotope": "2H", "quadrupole_coupling_size_MHz": 0.2, "highest_NQR_line_MHz": 0.154}, "H3": {"Vzz_1e21_V_per_m2": 2.67, "asymmetry": 0.04, "isotope": "2H", "quadrupole_coupling_size_MHz": 0.185, "highest_NQR_line_MHz": 0.14}, "H4": {"Vzz_1e21_V_per_m2": 2.87, "asymmetry": 0.06, "isotope": "2H", "quadrupole_coupling_size_MHz": 0.198, "highest_NQR_line_MHz": 0.152}, "H5": {"Vzz_1e21_V_per_m2": 2.84, "asymmetry": 0.06, "isotope": "2H", "quadrupole_coupling_size_MHz": 0.196, "highest_NQR_line_MHz": 0.15}, "H6": {"Vzz_1e21_V_per_m2": 2.89, "asymmetry": 0.07, "isotope": "2H", "quadrupole_coupling_size_MHz": 0.199, "highest_NQR_line_MHz": 0.153}, "H7": {"Vzz_1e21_V_per_m2": 2.86, "asymmetry": 0.07, "isotope": "2H", "quadrupole_coupling_size_MHz": 0.198, "highest_NQR_line_MHz": 0.152}, "H8": {"Vzz_1e21_V_per_m2": 2.7, "asymmetry": 0.02, "isotope": "2H", "quadrupole_coupling_size_MHz": 0.186, "highest_NQR_line_MHz": 0.14}, "H9": {"Vzz_1e21_V_per_m2": 2.86, "asymmetry": 0.07, "isotope": "2H", "quadrupole_coupling_size_MHz": 0.197, "highest_NQR_line_MHz": 0.151}, "O": {"Vzz_1e21_V_per_m2": 16.9, "asymmetry": 0.84, "isotope": "17O", "quadrupole_coupling_size_MHz": 10.5, "highest_NQR_line_MHz": 2.84}, "S": {"Vzz_1e21_V_per_m2": -23.2, "asymmetry": 0.78, "isotope": "33S", "quadrupole_coupling_size_MHz": 38.9, "highest_NQR_line_MHz": 21.3}, "Br": {"Vzz_1e21_V_per_m2": 73.2, "asymmetry": 0.08, "Vzz_axis": "towards a neighbouring C", "isotope": "79Br", "quadrupole_coupling_size_MHz": 547, "highest_NQR_line_MHz": 274}}}, "ground_state": {"method": "r²SCAN+rVV10", "program": "dft", "energy_above_hull_meV_per_atom": 211, "magnetic_order": "none"}, "notes_on_the_results": {"notes": ["Among the atoms of Br, Vzz lies along 2 different directions.", "By Löwdin's projections, Br's p orbital along the axis of Vzz holds 1.21 electrons, and the two across it 1.94 each on average. These counts move charge from anions to cations, so they compare only between sites with like neighbours, and to about 0.03 electron. In our tests such counts followed large changes of a gradient, but not always those of about 10%.", "Where the asymmetry is near 1, Vzz's sign and axis say little."]}, "run_times": {"this_property": ["r²SCAN+rVV10 single point with electric field gradients (52 atoms, 84 k-points): 30 s on 16 vCPUs (Intel Xeon).", "r²SCAN+rVV10 single point (52 atoms, 84 k-points): 40 s on 16 vCPUs (Intel Xeon).", "Together these used 19 vCPU-minutes."]}}